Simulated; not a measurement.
{"film": "NiAl", "face": "NiAl(100)", "precursor": "Ni(dmap)2", "co_reactants": ["Al(N(CH3)2)3", "H2"], "abbreviations": {"Hdmap": "1-dimethylamino-2-propanol, C5H13NO", "dmap": "1-dimethylamino-2-propoxide, C5H12NO"}, "about": "A calculated cycle of thermal atomic layer deposition (ALD), in growth on one face of the film itself, so it says nothing of nucleation on another material. Its values are calculated, and use a measurement only where they say so. The precursor and the process may never have been tried, and volatility wasn't calculated. * marks an adsorbed species, (g) a gas and (s) a solid. Formulas show which atoms are joined, and no multiple bonds.", "caveat": "In rev-vdW-DF2's tests of this slab with Cl, CO and an adatom, a finer k-mesh than the energies' moved an energy of adsorption by up to 0.02 eV (1.4%), a wider cell (where the site was the same) by 0.007 eV (0.4%), and more held layers by 0.03 eV (1.9%), where the percentages are of those energies' mean size.", "series": ["Thermal ALD on NiAl(100) with Al(N(CH3)2)3 and then H2, in which the metal's precursor changes", "Thermal ALD on NiAl(100) from Ni(dmap)2, in which the co-reactant changes", "Thermal ALD from Ni(dmap)2 and Al(N(CH3)2)3 and then H2, in which the film or its face changes"], "conditions": "Ni(dmap)2 at 10 Pa for 2 s, then Al(N(CH3)2)3 at 100 Pa for 10 s, then H2 at 100 Pa for 10 s, each followed by 5 s in vacuum. Single Al(N(CH3)2)3 units are in equilibrium with larger molecules, which are taken to land as such units with no barrier.", "method": {"slab": "The slab was cut from the crystal at rev-vdW-DF2's lattice (a = 2.881 Å), and is 8.6 Å thick, with its lowest 57% of atoms held and Al outermost. In rev-vdW-DF2 its surface energy is 26% above that of the lowest face that was tried, (110), at chemical potentials midway between those of the film's equilibria with its two neighbouring solids.", "dft": "Plane-wave PAW DFT in our DFT code. Each adsorbed fragment and each step was calculated alone on a slab about 11 to 14 Å wide. Learned potentials proposed poses and paths, and rev-vdW-DF2 gave the structures and the adsorbates' harmonic vibrations. r²SCAN+rVV10, optB88-vdW and RPBE are single points on those. optB88-vdW is close kin to rev-vdW-DF2, so their agreement shows little. RPBE has no dispersion, and can leave a molecule unbound on those structures, which acts as a false barrier to its landing, so its kinetics means little for bulky precursors.", "network": "The steps were listed by rule: the loss of each ligand, the scissions of small fragments, chosen transfers of H and of ligands, and the ways to volatile products. A step outside that list may be faster. A metal complex or silane that any of our cycles doses is taken only in the pose in which it lands, even where a step makes it on the face. Some have a form that is lower by 0.2 to about 2 eV, so such a step can be far too slow. A larger ligand breaks down only by the one or two routes that a rough search with the learned potential PET-MAD found easiest, and takes H in one order. That choice matters: for one Ru precursor, adding other cycles' carbon fragments cut the growth 7 to 600 times, and the precursor's own deposition thousands of times. The co-reactant by itself runs on all this cycle's steps, which depend on the precursor's ligands, so its own deposit, and whether growth counts as self-limited, can differ greatly between cycles on one face.", "rates": "Harmonic transition-state theory, on the adsorbates' own modes less a saddle's lowest, with those under 50 cm⁻¹ raised to that, and ideal gases with their full entropy. There's no tunnelling, and equivalent paths count once. Diffusion and a molecule's landing in its adsorbed state are assumed to have no barrier. An atom joins or leaves a solid, with no barrier, as a bare adatom. On a flat face a lone one usually lies well above the solid, so the last ligand may leave more easily at a real step or island. A metal atom can also do so with one of the face's O, as at a kink, and in a further run with one halogen. Either can give etching, which may or may not be real. Where DFT's layers of a compound film's own elements, or of Al or Zn, gather into islands, atoms also pass straight between those and the solids, which can speed etching as well as growth, though a step's values are a lone adatom's. Other atoms first have to leave theirs.", "simulation": "Our own mean-field rate equations, with 15 sites a nm² and nothing fitted to measurements, ran from the clean face for up to 100 cycles. Residues can go on building up for thousands, so even a growth that isn't marked as still changing may later fall, or stop. By-products never return, one with a metal, Si or B but no C or H leaves no faster than its vapour pressure in that functional allows (where it isn't also a reactant, and the calculated solids and 100 Pa of O2 can make it up; RPBE's is often many powers of ten above the others', and can give false etching), and the face keeps its structure. In a cycle, residues stay on top and block the face, and a solid that their chemical potentials favour is only noted. The precursor was also run by itself, on the steps that all its cycles on this face share, and once more with its metal's carbides, nitrides, oxides and phosphides free to grow and one atomic layer of the film within reach. Any carbon of its own can also become graphite, with no barrier, in a third such run, and in no other. In those three its own O, and its N except on a nitride, are crowded as its other fragments are. No other solid has a surface of its own, so the model can miss the growth of an oxide that ends a real window. The cycles ended sooner only where they repeated exactly, or were very slow to integrate. Any others are marked as still changing if their deposit varied by over 5% plus 0.005 atoms a nm² in the last 30, unless they swing. A swing's mean can depend on the time steps. The metal and each calculated compound of the film's two elements can grow, with no barrier to nucleation or to mixing, though a bare metal atom reaches a compound only through its pure solid, and one atomic layer of the earlier film can react in each cycle, or in the whole of a reactant's run by itself. Many windows rest on that depth. Bare foreign adatoms that are under 1e-20 a site name no solid, unless the face also holds islands of them, or bare carbon chains.", "crowding": "A fragment's binding weakens as in DFT's layers of it, or of one with the same two or more atoms other than H, and steeply beyond the densest, which a small cell can make too sharp for a large ligand. Any other, and NH3, is raised by the layer's spreading pressure times its van der Waals footprint, and if it's volatile by at most its binding. Any attraction in DFT's layers is left out, unless single atoms gather into islands. A gas with a calculated vapour pressure counts as volatile above 1e-4 Pa, a sharp switch that can itself start or stop the growth. Only this cycle's own layers lend their curves, so another cycle on this face may crowd the same fragment differently. A molecule that may lie on top of the layer takes almost no room, so one that evaporates slowly can pile up past a layer. A metal complex's saddle is raised as its reactants are, and any other by the mean of its two sides. There are no hydrogen bonds between unlike species, so NH3 and H2O are hindered too much. In 5678 of our rev-vdW-DF2 calculations of a fragment or a saddle in a layer of another, made after this rule was chosen, the mean rise was 0.52 eV, and 0.80 eV by this rule, whose mean error was 0.50 eV (77% of the rises' mean size). 40% of those layers were of O, CO, Cl or F, and 75% on pure metals. A full layer can jam, since a step's products need their whole size in it, which can give a false lack of growth. Growth can be very sensitive to those sizes: making one residue 7% smaller cut one cycle's a hundredfold, and giving fragments that differ only in H their own sizes, in place of one, moved some onsets by over 200 K, in several functionals alike. The model also assumes that H crowds only H, that bare metal atoms crowd only each other, that a co-reactant's own O, N, halogen, Si, B, Al or Zn species crowd only each other (but for O beside a halide or oxide precursor), and that all the rest crowd each other. In DFT's layers those groups do crowd each other. The assumption stands in for a real layer's defects and for reactions on top of it, so the groups' amounts can add up to more than a real face holds. One further run has a single group. Where a layer was calculated in two cells, and its lone fragment binds more strongly in the wider one than in the narrower, that gain is left out, as is any smaller repulsion."}, "checks_against_measurements": ["This model missed our pass mark against published processes (70% of each outcome right, and temperatures within 50 K, better than guessing their median and 75% in order). So did an earlier version, whose cases guided its changes. It ran at its own doses, on flat faces, and is fitted to no case, but wasn't built blind to any. Growth counted, self-limited or not, at any temperature that the paper tried, unless one foreign solid stayed favoured. The figures are rev-vdW-DF2's. Its new cases are too few for a pass. Of 6 processes that grew the metal, it grew it in 3, but all of those are just old cases with one more dose. In 6 that grew an oxide or a nitride, it grew no metal, but nothing else either. For 7 precursors, its temperatures of decomposition were a mean 219 K from the published ones (42% of the absolute temperature; +162 K with its sign), or 120 K (23%; +40 K) if their carbon can become graphite, against 85 K for guessing their median. Many of the published ones are only upper bounds, and one is disputed. On the old cases, which are no test of the changes, it grew the metal in 19 of the 24 that did (RPBE in 4, and rev-vdW-DF2 in 2 if every adsorbate crowds every other), and wrongly in 3 of the 11 that didn't. It was off by 78 K (16%; +58 K) in 18 lowest reported temperatures of growth, against 47 K for guessing, and by 267 K (50%; +255 K) in 8 of decomposition, or 126 K (24%; +37 K) with graphite, against 86 K. Temperatures outside 50 to 650 °C count as those ends, and without graphite 9 of the 15 precursors didn't decompose below 650 °C. Most of the processes that grew the metal burn the ligands of Ru, Rh or Ir, and none confirms the model's growth from a chloride, or of a silicide or an aluminide.", "The model also missed our pass mark on published processes for Co, Cu, Ni, Pt, W and four nitrides, with no silicide or aluminide among them. They were listed beforehand, but the model was then changed after runs on closely related cycles, and a few weren't calculated. In rev-vdW-DF2 it grew the metal in 13 of 15 that did (7 if every adsorbate crowds every other, and 4 in RPBE), though two of those were only a Cu precursor's own decomposition. The count stayed at 13 until more of nitrogen's steps were added, which made it 14, but that came after these results had been seen, so the gain is no test. It grew the metal in just 2 of 12 more that had been set aside as poorer tests. It grew a conducting nitride in 2 of 10 that did, and only from 450 °C. Of 28 that gave an oxide, another nitride or nothing, it wrongly grew the conductor in 11 (4 with that crowding), and nothing in 14. With O₂ or O₃ as the only co-reactant, all 12 processes of Co, Cu, Ni and W really gave oxides, but it gave the metal in 7. It was off by a mean 122 K (23% of the absolute temperature; +89 K with its sign) in 11 lowest reported temperatures of growth, most of all on the nitrides, against 79 K for guessing their median. In 11 temperatures of decomposition, many only bounds and none on Cu or Ni, it was off by 264 K (51%; +264 K), or 135 K (26%; +84 K) with graphite, against 66 K. Those figures count as 650 °C the 2 that didn't grow below that, and the 7 that didn't decompose (1 with graphite).", "Against the tabulated enthalpies of 26 whole reactions of 12 precursors (halides, carbonyls and RuO₄), for each molecule of precursor, the mean absolute error was 1.57 eV (47% of the mean size) in rev-vdW-DF2, 1.59 (47%) in r²SCAN+rVV10, 1.94 (57%) in optB88-vdW and 1.76 (52%) in RPBE. Every one was too far uphill in every method, so the methods' spread doesn't show this error. VASP repeated three of them in all but RPBE, and was a further 0.05 to 0.36 eV uphill (2% to 13% of the error). In rev-vdW-DF2, 93 differences between them of over 0.3 eV (5.1 on average) were 15% off, and 95% had the right sign. So rev-vdW-DF2 missed our pass mark (0.5 eV and 15%). For 3 that burn two precursors' ligands, the mean absolute error was 5.53 eV (8.9% of the mean size) in rev-vdW-DF2, 4.46 (7.1%) in r²SCAN+rVV10, 5.67 (9.1%) in optB88-vdW and 4.88 (7.8%) in RPBE. So rev-vdW-DF2 missed our pass mark (the same).", "Against 15 barriers of small molecules on Ru, Rh, Ir and NiAl, derived from measurements (three are those of functionals that match molecular beams, one of them RPBE), the mean absolute error was 0.41 eV (46% of the mean size) in rev-vdW-DF2, 0.50 (55%) in r²SCAN+rVV10, 0.35 (39%) in optB88-vdW and 0.16 (18%) in RPBE. On average rev-vdW-DF2 put the 7 from the gas 0.56 eV (77%) too low, the 5 splittings on the surface 0.29 eV (31%) too low and the 3 recombinations 0.28 eV (22%) too high. In rev-vdW-DF2, 29 differences between them of over 0.2 eV (0.87 on average) were 58% off, and 86% had the right sign. So rev-vdW-DF2 missed our pass mark (0.2 eV and 25%, with differences under 50% off and 85% right in sign). RPBE met it. Trends between faces are barely tested. No measured case had a halogen, a precursor or a large ligand, or was on Mo or a silicide.", "Against 9 binding energies of H, O and small molecules on Ru, Rh and Ir, derived from measurements, the mean absolute error was 0.33 eV (29% of the mean size) in rev-vdW-DF2, 0.49 (43%) in r²SCAN+rVV10, 0.33 (29%) in optB88-vdW and 0.29 (25%) in RPBE. In rev-vdW-DF2, all of them were too strong. RPBE's error is mostly that of NH₃ and two alkanes, which it binds too weakly or not at all. In rev-vdW-DF2, 7 differences between them of over 0.2 eV (0.61 on average) were 25% off, and 100% had the right sign. So rev-vdW-DF2 missed our pass mark (0.2 eV and 25%, with differences under 50% off and 85% right in sign). Trends between faces are barely tested. No measured case had a halogen, a precursor or a large ligand, or was on Mo or a compound."], "this_network": {"fragments": 83, "steps": {"with a saddle": 125, "with no saddle on their lowest proposed path": 1, "with an estimated top": 5, "left out for want of a value": 2}, "layers": 20, "left_out": ["Ni(dmap)* + H* → Ni* + Hdmap*", "Ni(dmap)2* + H* → Ni(dmap)* + Hdmap*"]}, "how_steps_are_given": "Each functional's list is the reaction energy and the barrier (electronic, in eV), and log10 of the rate constant per second at 200, 300 and 400 °C. All are for the bare face, and count from reactants that lie apart, so crowding changes them. A rate is the constant times each reactant's coverage, and a landing's is for one site at its dose's pressure. The bonds and the prefactor are rev-vdW-DF2's, and the prefactor goes with the electronic barrier at 300 °C. The lists of fastest steps rank only scissions, chosen transfers and desorption, and not additions or most other reverse steps, which may be faster.", "cycle": {"simulation": "rev-vdW-DF2's at 50 °C", "outcome": "unlimited growth, off the film's composition, with solid C favoured", "its last cycle's balance for each Ni atom, to two figures, without traces but with side reactions, which an endless supply of gas can make huge": "Ni(dmap)2(g) → 0.98 Ni(s) + 2 CH3N(CH3)CH2C(CH3)O(g) + 0.069 CH3NCH2(g) + H2(g)", "doubt": "For its gases to leave at 50 °C, the model's crowding has to weaken their binding: CH3N(CH3)CH2C(CH3)O's by at least 1.9 eV. On a real face they may stay, or react in another way.", "route": "One closed route along that cycle's net flows, for one unit of Ni. Others run beside it, so its net reaction needn't be the balance. On balance this route takes up no Al(N(CH3)2)3 and H2.", "net": {"reaction": "Ni(dmap)2(g) → Ni(s) + 2 CH3N(CH3)CH2C(CH3)O(g) + H2(g)", "electronic energy, and free energy at 200, 300 and 400 °C with each gas at 1 bar, in eV": {"rev-vdW-DF2": [1.03, -1.21, -1.61, -2.01], "r²SCAN+rVV10": [1.39, -0.84, -1.24, -1.64], "optB88-vdW": [1.13, -1.11, -1.51, -1.9], "RPBE": [0.17, -2.07, -2.47, -2.86]}, "agreement": "The functionals agree on the sign at 300 °C, where they differ by up to 1.23 eV, or 72% of its mean size.", "by_other_methods": {"about": "Enthalpy at 298 K, partly from measurement. The gases and the solid's free atoms are in each method, in Gaussians, with rev-vdW-DF2's vibrations. The atoms condense by their elements' measured enthalpies of sublimation (CRC Handbook, 2000), and a compound forms from its elements in rev-vdW-DF2. It has no spin–orbit coupling, whose lowering of a heavy atom would put deposition further downhill. No rate or simulation uses it. Against the tabulated enthalpies of 12 reductions of gaseous halides and oxides by H₂, the mean absolute error was 0.46 eV (20% of the mean size) in ωB97M-V, 0.55 (23%) in ωB97M(2) and 0.35 (15%) in CCSD(T). So ωB97M-V missed our pass mark (0.5 eV and 15%). On the 26 reactions by which the slabs' methods were checked, the mean absolute error was 0.72 eV (21% of the mean size) in ωB97M-V, 0.85 (25%) in ωB97M(2) and 0.32 (9.4%) in CCSD(T). On the 3 that burn ligands, the mean absolute error was 1.68 eV (2.7% of the mean size) in ωB97M-V, 1.68 (2.7%) in ωB97M(2) and 0.32 (2.1%) in CCSD(T) (on the 1 that gave a value). No scored case had Rh or Ir. The double hybrid ωB97M(2) can break down on Ni and Co complexes: it gives 4.0 eV for Ni(CO)4 → Ni + 4 CO, over twice CCSD(T)'s 1.9. No scored case had Co.", "enthalpy_at_25_°C_eV": {"CCSD(T)": 1.46, "ωB97M-V": 0.66, "ωB97M(2)": 1.64}}}, "doses": [{"dose": "Ni(dmap)2", "sum": "Ni(dmap)2(g) → Ni(s) + 2 CH3N(CH3)CH2C(CH3)O(g) + H2(g)", "steps": [{"step": "Ni(dmap)2(g) → Ni(dmap)2*", "rev-vdW-DF2": [-5.77, 0.0, 3.7, 3.7, 3.6], "r²SCAN+rVV10": [-5.92, 0.0, 3.7, 3.7, 3.6], "optB88-vdW": [-5.98, 0.0, 3.7, 3.7, 3.6], "RPBE": [-3.58, 0.0, 3.7, 3.7, 3.6]}, {"step": "Ni(dmap)2* → Ni(dmap)* + dmap*", "rev-vdW-DF2": [-0.78, 0.18, 11.1, 11.4, 11.6], "r²SCAN+rVV10": [-0.75, 0.26, 10.2, 10.7, 11.0], "optB88-vdW": [-0.75, 0.17, 11.1, 11.4, 11.6], "RPBE": [-0.98, 0.11, 11.8, 12.0, 12.1], "bonds_at_the_saddle": "Ni–O 3.02 Å", "log10_prefactor": 12.9}, {"step": "Ni(dmap)* → Ni* + dmap*", "rev-vdW-DF2": [0.17, 0.67, 6.5, 7.6, 8.5], "r²SCAN+rVV10": [0.3, 0.75, 5.6, 7.0, 7.9], "optB88-vdW": [0.14, 0.62, 6.9, 8.1, 8.8], "RPBE": [0.19, 0.61, 7.0, 8.1, 8.9], "bonds_at_the_saddle": "Ni–N 2.76 Å", "log10_prefactor": 13.5}, {"step": "dmap* → CH3N(CH3)CH2C(CH3)O* + H*", "times": "2", "rev-vdW-DF2": [-0.3, 0.93, 5.2, 6.6, 7.6], "r²SCAN+rVV10": [-0.31, 1.0, 4.4, 6.0, 7.1], "optB88-vdW": [-0.35, 0.93, 5.1, 6.5, 7.5], "RPBE": [-0.16, 0.95, 5.0, 6.4, 7.4], "bonds_at_the_saddle": "C–H 2.03 Å", "log10_prefactor": 14.7}, {"step": "CH3N(CH3)CH2C(CH3)O* → CH3N(CH3)CH2C(CH3)O(g)", "times": "2", "rev-vdW-DF2": [3.38, 3.38, -14.8, -8.6, -4.4], "r²SCAN+rVV10": [3.63, 3.63, -17.5, -10.9, -6.3], "optB88-vdW": [3.51, 3.51, -16.2, -9.8, -5.4], "RPBE": [1.82, 1.82, 1.8, 5.0, 7.3], "log10_prefactor": 21.1}, {"step": "2 H* → H2*", "rev-vdW-DF2": [1.0, 1.2, 0.7, 2.9, 4.5], "r²SCAN+rVV10": [1.13, 1.35, -0.9, 1.6, 3.4], "optB88-vdW": [1.07, 1.28, -0.2, 2.2, 3.9], "RPBE": [0.84, 1.16, 1.1, 3.3, 4.8], "bonds_at_the_saddle": "H–H 0.83 Å", "log10_prefactor": 13.5}, {"step": "H2* → H2(g)", "rev-vdW-DF2": [0.04, 0.04, 11.3, 11.2, 11.1], "r²SCAN+rVV10": [0.03, 0.03, 11.4, 11.3, 11.2], "optB88-vdW": [0.05, 0.05, 11.2, 11.1, 11.0], "RPBE": [0.0, 0.0, 11.7, 11.5, 11.4], "log10_prefactor": 11.5}, {"step": "Ni* → Ni(s)", "reaction_energy_eV": {"rev-vdW-DF2": 0.21, "r²SCAN+rVV10": -0.05, "optB88-vdW": 0.28, "RPBE": 0.38}}]}]}, "competing_reactions": {"fastest_steps_of_each_reactant_and_ligand": {"Ni(dmap)2*": [{"step": "Ni(dmap)2* → Ni(dmap)* + dmap*", "values": "as above"}, {"step": "Ni(dmap)2* → Ni(CH3N(CH3)CH2C(CH3)O)(dmap)* + H*", "rev-vdW-DF2": [0.04, 1.18, 2.6, 4.5, 5.8], "r²SCAN+rVV10": [0.02, 0.89, 5.7, 7.0, 8.0], "optB88-vdW": [-0.01, 1.17, 2.7, 4.6, 5.9], "RPBE": [0.24, 1.29, 1.5, 3.5, 5.0], "bonds_at_the_saddle": "C–H 1.96 Å", "log10_prefactor": 14.9}, {"step": "Ni(dmap)2* → Ni(dmap)2(g)", "rev-vdW-DF2": [5.77, 5.77, -42.0, -31.5, -24.1], "r²SCAN+rVV10": [5.92, 5.92, -43.6, -32.8, -25.2], "optB88-vdW": [5.98, 5.98, -44.3, -33.4, -25.7], "RPBE": [3.58, 3.58, -18.7, -12.2, -7.6], "log10_prefactor": 19.3}], "Al(N(CH3)2)3*": [{"step": "Al(N(CH3)2)3* → Al(N(CH3)2)2* + N(CH3)2*", "rev-vdW-DF2": [-0.37, 0.66, 6.6, 7.8, 8.6], "r²SCAN+rVV10": [-0.41, 0.74, 5.7, 7.1, 8.0], "optB88-vdW": [-0.26, 0.66, 6.6, 7.8, 8.6], "RPBE": [-0.29, 0.54, 7.8, 8.8, 9.5], "bonds_at_the_saddle": "Al–N 3.28 Å", "log10_prefactor": 13.6}, {"step": "Al(N(CH3)2)3* → Al(N(CH3)2)3(g)", "rev-vdW-DF2": [3.4, 3.4, -16.4, -10.2, -5.9], "r²SCAN+rVV10": [3.63, 3.63, -18.8, -12.2, -7.6], "optB88-vdW": [3.52, 3.52, -17.6, -11.2, -6.8], "RPBE": [1.72, 1.72, 1.5, 4.6, 6.7], "log10_prefactor": 19.7}], "H2*": [{"step": "H2* → H2(g)", "values": "as above"}, {"step": "H2* → 2 H*", "rev-vdW-DF2": [-1.0, 0.2, 8.2, 8.5, 8.6], "r²SCAN+rVV10": [-1.13, 0.22, 7.9, 8.3, 8.5], "optB88-vdW": [-1.07, 0.22, 8.0, 8.3, 8.5], "RPBE": [-0.84, 0.32, 6.9, 7.4, 7.7], "bonds_at_the_saddle": "H–H 0.83 Å", "log10_prefactor": 10.2}], "dmap*": [{"step": "dmap* → CH3N(CH3)CH2C(CH3)O* + H*", "values": "as above"}], "N(CH3)2*": [{"step": "N(CH3)2* → CH3NCH2* + H*", "rev-vdW-DF2": [-0.5, 0.85, 5.6, 7.0, 7.9], "r²SCAN+rVV10": [-0.53, 0.9, 5.0, 6.5, 7.5], "optB88-vdW": [-0.57, 0.83, 5.8, 7.1, 8.1], "RPBE": [-0.38, 0.82, 5.9, 7.2, 8.1], "bonds_at_the_saddle": "C–H 1.85 Å", "log10_prefactor": 14.4}]}, "the_precursor_alone": {"about": "One dose and purge of the precursor on the clean face at 400 °C, in rev-vdW-DF2's simulation.", "gases_given_off_less_taken_up_per_nm2": {"CH3N(CH3)CH2C(CH3)O(g)": 250000, "H2(g)": 120000, "Ni(dmap)2(g)": -120000, "CH3CCH(g)": 11, "CH3NCH2(g)": 10, "HCN(g)": 0.85, "Hdmap(g)": 0.76}, "left_on_each_nm2": {"Ni*": 12, "O*": 11, "Al(dmap)*": 1.2, "C*": 0.2}, "one_of_its_routes": "Ni(dmap)2(g) → Ni(s) + 2 CH3N(CH3)CH2C(CH3)O(g) + H2(g)", "steps": [{"step": "Ni(dmap)2(g) → Ni(dmap)2*", "values": "as above"}, {"step": "Ni(dmap)2* → Ni(dmap)* + dmap*", "values": "as above"}, {"step": "Ni(dmap)* → Ni* + dmap*", "values": "as above"}, {"step": "dmap* → CH3N(CH3)CH2C(CH3)O* + H*", "times": "2", "values": "as above"}, {"step": "CH3N(CH3)CH2C(CH3)O* → CH3N(CH3)CH2C(CH3)O(g)", "times": "2", "values": "as above"}, {"step": "2 H* → H2*", "values": "as above"}, {"step": "H2* → H2(g)", "values": "as above"}, {"step": "Ni* → Ni(s)", "values": "as above"}]}, "by_thermodynamics": {"about": "Each reactant's most favourable overall reaction by itself or with the film, whatever its rate, among the calculated solids and this network's gases, by rev-vdW-DF2's free energy at 300 °C.", "Ni(dmap)2": {"reaction": "59/6 NiAl(s) + Ni(dmap)2(g) → 13/6 Ni5Al3(s) + 2/3 Al2O3(s) + 2 AlN(s) + 4 C(s) + 6 CH4(g)", "electronic energy, and free energy at 200, 300 and 400 °C with each gas at 1 bar, in eV": {"rev-vdW-DF2": [-13.18, -16.65, -17.25, -17.84], "r²SCAN+rVV10": [-13.57, -17.03, -17.64, -18.23], "optB88-vdW": [-14.14, -17.61, -18.21, -18.8], "RPBE": [-12.12, -15.58, -16.19, -16.78]}, "agreement": "The functionals agree on the sign at 300 °C, where they differ by up to 2.02 eV, or 12% of its mean size."}, "Al(N(CH3)2)3": {"reaction": "10 NiAl(s) + [Al(N(CH3)2)3]2(g) → 2 Ni5Al3(s) + 6 AlN(s) + 3 C(s) + 9 CH4(g)", "electronic energy, and free energy at 200, 300 and 400 °C with each gas at 1 bar, in eV": {"rev-vdW-DF2": [-14.63, -19.82, -20.74, -21.63], "r²SCAN+rVV10": [-15.45, -20.65, -21.56, -22.46], "optB88-vdW": [-15.64, -20.83, -21.74, -22.64], "RPBE": [-13.9, -19.09, -20.0, -20.9]}, "agreement": "The functionals agree on the sign at 300 °C, where they differ by up to 1.74 eV, or 8% of its mean size."}, "H2": "none"}, "decomposition_in_the_gas": {"method": "Single points in Gaussian bases in our DFT code, on PBE0-D3(BJ) structures, for the single steps that a search with the learned potential OrbMol-v2 found likeliest. Saddles have transition-state theory's rates, and bonds that break without one a ceiling, from rejoining at every collision. The rates are for 10 Pa of the vapour in 100 Pa of N2, and are forward ones alone, so less is lost where the products rejoin. Surfaces, chains and routes of several steps aren't counted, and can be far faster. Against 5 measured rates of silanes' and aluminium alkyls' eliminations at high pressure, the rates were off by a mean factor of 18.1 in ωB97M-V, 19.8 in PBE0-D3(BJ) and 86.0 in r²SCAN-D4. As free-energy barriers, in ωB97M-V, 8 differences between them of over 0.2 eV (0.68 on average) were 29% off, and 100% had the right sign. So ωB97M-V missed our pass mark (tenfold, with differences under 50% off and 85% right in sign). No transition metal's rate was checked, nor the slowing at low pressure. These rates aren't in the simulation.", "Ni(dmap)2": {"fastest_at_400_°C": "Ni(dmap)2 → NiH(dmap) + CH3N(CH3)CH2C(CH3)O", "doubts": ["Some of these results are doubtful; see the notes after them."], "log10 of the calculated channels' forward rate per second at 200, 300 and 400 °C": {"ωB97M-V": [-4.7, -1.4, 0.9], "PBE0-D3(BJ)": [-3.3, -0.3, 1.9], "r²SCAN-D4": [-3.3, 0.2, 2.5], "ωB97M(2)": [-8.7, -3.2, 0.1], "CCSD(T)": [-6.8, -1.6, 0.8]}, "notes_on_the_results": {"doubts": ["The total lacks Ni(dmap)2 → Ni(dmap)(CH3) + CH3N(CH3)CH2CHO, which has no rate but may be faster.", "The fastest channel, Ni(dmap)2 → NiH(dmap) + CH3N(CH3)CH2C(CH3)O, needs a change of spin, so its real rate may be lower by many powers of ten.", "ωB97M-V's energy of Ni(dmap)2 → NiH(dmap) + CH3N(CH3)CH2C(CH3)O is 44 kJ/mol below CCSD(T)'s 293 (both electronic), so the main value is unsure.", "The energy of Ni(dmap)2 → NiH(dmap) + CH3N(CH3)CH2C(CH3)O by ωB97M(2) lies 49 kJ/mol outside the other functionals' 243 to 262 (all electronic). Either side may be wrong."]}}, "Al(N(CH3)2)3": {"fastest_at_400_°C": "Al(N(CH3)2)3 → AlH(N(CH3)2)2 + CH3NCH2", "doubts": ["These are the rates of the route through single Al(N(CH3)2)3 alone, and neither the vapour's rate nor a ceiling on it: at 300 °C it's mostly oligomers, which may decompose far faster by themselves.", "Some of these results are doubtful; see the notes after them."], "log10 of the calculated channels' forward rate per second at 200, 300 and 400 °C": {"ωB97M-V": [-10.5, -5.0, -1.2], "PBE0-D3(BJ)": [-9.6, -4.3, -0.5], "r²SCAN-D4": [-8.3, -3.2, 0.4], "ωB97M(2)": [-10.5, -5.0, -1.2], "CCSD(T)": [-10.8, -5.3, -1.4]}, "notes_on_the_results": {"doubts": ["The splitting of Al2(N(CH3)2)6 isn't counted as decomposition. In ωB97M-V, under 0.1% of the formula units in 10 Pa are single Al(N(CH3)2)3 at 100 °C, and 16.8% at 400 °C. The total lacks their reactions with each other, and the oligomers' own channels."]}}, "H2": {"fastest_at_400_°C": "H2 → 2 H", "log10 of a ceiling on the calculated channels' forward rate per second at 200, 300 and 400 °C": {"ωB97M-V": [-39.8, -31.6, -25.8], "PBE0-D3(BJ)": [-38.0, -30.1, -24.5], "r²SCAN-D4": [-39.4, -31.3, -25.6], "ωB97M(2)": [-39.8, -31.6, -25.8], "CCSD(T)": [-40.2, -31.9, -26.1]}}}}, "simulated_growth": {"about": "Simulated every 25 °C. Growth is the metal's atoms a nm² in the last cycle, and counts from 0.15. It's unlimited, as in chemical vapour deposition, if it's over 30 or if a dose of the precursor by itself still deposits over a quarter as much after 200 to 1,900 s of it, on the shared steps, which lack any traps or routes that this cycle's add. That deposit may then still be changing, by tenfold or more. What one reactant deposits otherwise is named at about that share, and etching is a net loss of the metal. Such rates assume an endless supply of gas. Self-limited growth needn't be saturated, since the cycle may clear the residues that stop a reactant by itself. A window is where growth is self-limited, the metal's share of the deposit is within 9 at.% of the film's, the precursor doesn't go on depositing with its residues, and no foreign solid is named. One is named only if it's favoured at the end of every dose (in unlimited growth, of the precursor's), among the elements and the incomplete set of compounds, nearly all binary, that were calculated. The face also has to hold over one atom a nm² of each of its foreign elements, even if only in whole ligands, so a solid may be favoured within a window too. Of several, the one that gains most for each of its atoms is named, though another may be more stable. Where the cycles swing, and no solid passes that test in all of them, one that passes it in over half of them is named. All four functionals put every checked deposition from a halide, a carbonyl or RuO4 too far uphill, by about half of its enthalpy's mean size, so a lack of growth, or etching, may be false even where they agree.", "doubt": "Any metal from the precursor by itself grows at this compound face's rates, though it would soon cover the face, so such growth may be false. As the precursor lands, a ligand already lets go of much of its hold on the metal, so its binding includes that, and its first barriers aren't those of the whole molecule. Whether a search finds such a form is partly chance, and can make similar precursors' binding differ by over 2 eV. The precursor's carbon has no sink in the model's main runs, so any that stays shuts the face, and limits the growth by assumption. A lack of deposition by the precursor alone, or a window's upper end, is therefore no sign that it's stable. In the other limit, if its carbon can also become graphite with no barrier, which may be too easy, the precursor alone first goes on depositing at 50 °C in rev-vdW-DF2. Only bare C atoms and chains become graphite, so any other fragments can jam the face, and delay that by over 100 K. Near or below the simulated amounts of O*, DFT's layers rebuild the face or react, so their saturation is unsure, and a real face may go on reacting.", "rev-vdW-DF2": {"outcomes": {"50 to 225 °C": "unlimited growth, off the film's composition, with solid C favoured", "250 to 400 °C": "unlimited growth, off the film's composition, with solid Al2O3 favoured", "425 to 500 °C": "unlimited growth, off the film's composition", "525 °C": "unlimited growth, off the film's composition, with solid Al2O3 favoured", "550 °C": "unlimited growth, off the film's composition, with solid C favoured", "575 °C": "unlimited growth; a dose converts or removes nearly all of the main solid within reach, so the amounts may depend on that assumed depth", "600 °C": "unlimited growth, off the film's composition; a dose converts or removes nearly all of the main solid within reach, so the amounts may depend on that assumed depth", "625 to 650 °C": "unlimited growth, off the film's composition; a dose converts or removes nearly all of the main solid within reach, so the amounts may depend on that assumed depth; the co-reactant by itself, from the clean face, goes on depositing its own metal"}, "°C": [100, 150, 200, 250, 300, 350, 400], "Ni in a cycle": [240, 2800, 14000, 22000, 95000, 130000, 100000], "Al in a cycle": [0.78, 0.89, 10, 44, 810, 840, 330], "Ni from the precursor alone, with no sink for its carbon": [210, 240, 2000, 12000, 70000, 100000, 18000], "Ni from the precursor alone, if its residues can form solids, and its carbon graphite, with no barrier": [210, 240, 2000, 12000, 70000, 100000, 18000], "atoms from Al(N(CH3)2)3 alone, in one dose after a long exposure of the clean face": [0, 0.018, 0.99, -0.0078, 0.26, 3.2, 31], "still_changing_in_the_last_cycle": "200, 250 to 300 and 400 °C", "C left in broken ligands by its first dose": [0.1, 6.2, 9.6, 8.3, 7.2, 3.3, 0.29]}, "r²SCAN+rVV10": {"outcomes": {"50 °C": "unlimited growth, off the film's composition, with solid Al2O3 favoured", "75 to 325 °C": "unlimited growth, off the film's composition, with solid C favoured", "350 to 400 °C": "unlimited growth, off the film's composition", "425 to 450 °C": "unlimited growth, off the film's composition, with solid Al2O3 favoured", "475 to 525 °C": "unlimited growth, off the film's composition", "550 to 575 °C": "unlimited growth, off the film's composition, with solid Al2O3 favoured", "600 to 625 °C": "unlimited growth, with solid Al2O3 favoured; a dose converts or removes nearly all of the main solid within reach, so the amounts may depend on that assumed depth", "650 °C": "unlimited growth, off the film's composition, with solid Al2O3 favoured; a dose converts or removes nearly all of the main solid within reach, so the amounts may depend on that assumed depth; the co-reactant by itself, from the clean face, goes on depositing its own metal"}, "°C": [100, 150, 200, 250, 300, 350, 400], "Ni in a cycle": [16, 250, 1900, 8000, 46000, 98000, 49000], "Al in a cycle": [0.67, 0.6, 1.1, 15, 270, 700, 390], "Ni from the precursor alone, with no sink for its carbon": [13, 28, 190, 4500, 50000, 31000, 9600], "Ni from the precursor alone, if its residues can form solids, and its carbon graphite, with no barrier": [13, 28, 190, 4500, 50000, 31000, 9600], "atoms from Al(N(CH3)2)3 alone, in one dose after a long exposure of the clean face": [0, 0.017, 0.14, 0.13, 1.2, 13, 76], "still_changing_in_the_last_cycle": "125 and 250 to 425 °C", "C left in broken ligands by its first dose": [0.046, 3.1, 9.4, 8.6, 7.8, 4.7, 0.021]}, "optB88-vdW": {"outcomes": {"50 to 400 °C": "unlimited growth, off the film's composition, with solid C favoured", "425 to 550 °C": "unlimited growth, off the film's composition", "575 °C": "unlimited growth, off the film's composition, with solid C favoured", "600 °C": "unlimited growth, off the film's composition, with solid Al2O3 favoured", "625 °C": "unlimited growth, with solid Al2O3 favoured; a dose converts or removes nearly all of the main solid within reach, so the amounts may depend on that assumed depth", "650 °C": "unlimited growth; a dose converts or removes nearly all of the main solid within reach, so the amounts may depend on that assumed depth"}, "°C": [100, 150, 200, 250, 300, 350, 400], "Ni in a cycle": [87, 1900, 4200, 10000, 72000, 75000, 34000], "Al in a cycle": [0.42, 0.65, 0.95, 6.6, 23, 21, 31], "Ni from the precursor alone, with no sink for its carbon": [23, 82, 900, 6600, 30000, 31000, 8000], "Ni from the precursor alone, if its residues can form solids, and its carbon graphite, with no barrier": [23, 82, 900, 6500, 30000, 31000, 8000], "still_changing_in_the_last_cycle": "75 to 100, 175 to 200 and 375 to 400 °C", "C left in broken ligands by its first dose": [2.1, 11, 9.6, 9.1, 3.8, 0.44, 0.46]}, "RPBE": {"outcomes": {"50 °C": "no growth of NiAl, with solid C favoured", "75 to 125 °C": "self-limited growth, with solid C favoured", "150 °C": "self-limited growth, with solid C favoured; a dose converts or removes nearly all of the main solid within reach, so the amounts may depend on that assumed depth", "175 °C": "self-limited growth, off the film's composition, with solid C favoured; a dose converts or removes nearly all of the main solid within reach, so the amounts may depend on that assumed depth", "200 °C": "unlimited growth, with solid C favoured; a dose converts or removes nearly all of the main solid within reach, so the amounts may depend on that assumed depth", "225 °C": "unlimited growth, off the film's composition, with solid C favoured; a dose converts or removes nearly all of the main solid within reach, so the amounts may depend on that assumed depth", "250 °C": "unlimited growth, off the film's composition, with solid C favoured", "275 °C": "unlimited growth, off the film's composition, with solid C favoured; the precursor by itself deposits more if its residues can form Ni3C (which is unstable to its elements at 300 °C, and so stands for an impure film)", "300 to 325 °C": "unlimited growth, with solid C favoured; the precursor by itself deposits more if its residues can form Ni3C (which is unstable to its elements at 300 °C, and so stands for an impure film)", "350 to 400 °C": "unlimited growth, with solid C favoured; a dose converts or removes nearly all of the main solid within reach, so the amounts may depend on that assumed depth; the precursor by itself deposits more if its residues can form Ni3C (which is unstable to its elements at 300 °C, and so stands for an impure film)", "425 °C": "unlimited growth, with solid C favoured; a dose converts or removes nearly all of the main solid within reach, so the amounts may depend on that assumed depth", "450 to 475 °C": "unlimited growth; a dose converts or removes nearly all of the main solid within reach, so the amounts may depend on that assumed depth", "500 to 525 °C": "unlimited growth, off the film's composition; a dose converts or removes nearly all of the main solid within reach, so the amounts may depend on that assumed depth", "550 to 600 °C": "unlimited growth; a dose converts or removes nearly all of the main solid within reach, so the amounts may depend on that assumed depth", "625 to 650 °C": "unlimited growth, off the film's composition; a dose converts or removes nearly all of the main solid within reach, so the amounts may depend on that assumed depth"}, "°C": [100, 150, 200, 250, 300, 350, 400], "Ni in a cycle": [1.3, 14, 21, 85, 810, 7000, 13000], "Al in a cycle": [1.2, 17, 29, 130, 990, 7400, 14000], "Ni from the precursor alone, with no sink for its carbon": [0.05, 1.0, 9.2, 140, 1900, 3100, 3500], "the same if its residues can form solids": [0.05, 1.0, 9.4, 170, 2500, 17000, 16000], "Ni from the precursor alone, if its residues can form solids, and its carbon graphite, with no barrier": [0.05, 1.0, 8.7, 120, 1500, 8100, 15000], "atoms from Al(N(CH3)2)3 alone, in one dose after a long exposure of the clean face": [0, 0.03, 0.025, 0.12, 0.0064, 0.014, 0.019], "still_changing_in_the_last_cycle": "100, 150 to 200, 250 and 375 to 425 °C", "where_the_layer_swings_from_cycle_to_cycle_so_that_the_last_ones'_mean_is_given": "500 °C", "C left in broken ligands by its first dose": [0.067, 5.0, 5.0, 4.1, 3.4, 3.0, 1.6], "at_50_°C_where_the_cycles_give_no_growth": {"left_on_each_nm2": {"Ni*": 12, "H*": 4.0, "Ni(dmap)*": 2.5, "Al(N(CH3)2)3*": 1.7}, "most_limiting_step": "Ni(dmap)* → Ni(CH3N(CH3)CH2C(CH3)O)* + H*, in the dose and purge of Al(N(CH3)2)3. Its barrier on the bare face is 1.38 eV. Made ten times faster both ways, it raises the growth a few cycles later from 0.0012 to 0.0051, the most of 25 tried that pile up no residue. Over the last 20 of 200 more cycles the mean growth is 0.0044 with that haste, and 0.001 without."}}, "rev-vdW-DF2, if every adsorbate crowds every other": {"50 to 75 °C": "no growth of NiAl, with solid Al2O3 favoured", "100 to 350 °C": "unlimited growth, off the film's composition, with solid C favoured", "375 to 650 °C": "unlimited growth, off the film's composition"}}, "one_simulated_cycle": {"about": "Cycle 100 of rev-vdW-DF2's simulation at 50 °C, on each nm². Only the largest amounts are given.", "doses": [{"dose": "Ni(dmap)2", "gases_given_off_less_taken_up": {"CH3N(CH3)CH2C(CH3)O(g)": 16, "Ni(dmap)2(g)": -8.2, "H2(g)": 7.6, "CH3NCH2(g)": 0.56, "Hdmap(g)": 0.017}, "left_after_its_purge": {"Ni*": 12, "H*": 6.2, "AlH2(dmap)*": 2.5, "Ni(dmap)*": 2.5}, "change_in_solids": {"Ni(s)": 7.9}}, {"dose": "Al(N(CH3)2)3", "gases_given_off_less_taken_up": {"H2(g)": 0.67, "Al(N(CH3)2)2(dmap)(g)": 0.3, "[Al(N(CH3)2)3]2(g)": -0.19}, "left_after_its_purge": {"Ni*": 12, "H*": 6.0, "AlH2(dmap)*": 2.5, "Ni(dmap)*": 2.2, "CH3NCH*": 0.55}, "change_in_solids": {"Ni(s)": 0.18, "NiAl(s)": 0.054}}, {"dose": "H2", "gases_given_off_less_taken_up": {"H2(g)": 0.053}, "left_after_its_purge": {"Ni*": 12, "H*": 5.9, "AlH2(dmap)*": 2.5, "Ni(dmap)*": 2.2, "CH3NCH*": 0.56}, "change_in_solids": {}}]}, "simulated_window_up_to_400_°C": {"rev-vdW-DF2": "none", "r²SCAN+rVV10": "none", "optB88-vdW": "none", "RPBE": "none", "agreement": "No functional has one.", "rev-vdW-DF2, if every adsorbate crowds every other": "none", "rev-vdW-DF2, if the steps whose tops weren't found have no barrier": "none", "self-limited growth, without the window's other conditions": {"rev-vdW-DF2": "none", "r²SCAN+rVV10": "none", "optB88-vdW": "none", "RPBE": "75 to 175 °C"}}}